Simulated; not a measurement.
{"formula": "Co2ScSnO6", "space_group": "R3", "property": "Bader charges", "method": {"name": "r²SCAN+U (U = 2.3 eV on Co), with Bader's analysis of the density", "program": "our DFT code", "known_error": "In our tests on over 100 crystals, our DFT code's and VASP's mean charges of an element differed by 0.01 e in the median, and by about 0.3 e at most, in perchlorates, where our DFT code's match a calculation with all the electrons."}, "notes": ["Sites are numbered by element in the order of the structure's list, and are given only where an element's atoms differ by 0.05 e or more.", "A Bader charge is not an oxidation state: in a salt it's usually smaller, and in an alloy it also counts how the atoms share the space.", "Our own script averages the atoms' charges, and gives any maximum of the density on a bond between two like atoms of a non-metal or metalloid to those atoms.", "The values leave out spin–orbit coupling.", "The remaining notes are on the crystal's structure and ground state.", "In our tests on oxides, the gap in r²SCAN with a U missed measured ones by 0.5 eV on average, and was about as often too wide as too narrow.", "r²SCAN+U can choose the wrong magnetic order, or give one to a crystal that really has none."], "values": {"mean_charges_e": {"Co": 1.46, "Sc": 2.12, "Sn": 2.56, "O": -1.27}, "charges_of_unlike_sites_e": {"Co1": 1.53, "Co2": 1.39}, "mean_basin_volumes_Å3": {"Co": 8.4, "Sc": 8.5, "Sn": 9.9, "O": 12.0}}, "structure": {"cell": {"a": 5.152, "c": 13.982}, "sites": [["Co", "3a", 0, 0, 0], ["Co", "3a", 0, 0, 0.4823], ["Sc", "3a", 0, 0, 0.2022], ["Sn", "3a", 0, 0, 0.691], ["O", "9b", -0.0005, 0.2922, 0.0882], ["O", "9b", 0.0069, 0.6392, 0.262]], "relaxed_in": "r²SCAN+U (U = 2.3 eV on Co)", "starting_structure": "a calculated one from the Alexandria database"}, "ground_state": {"method": "r²SCAN+U", "program": "our DFT code", "energy_above_hull_meV_per_atom": 65, "magnetic_order": "ferromagnetic"}, "run_times": {"this_property": ["Our DFT code, r²SCAN+U single point with Bader charges (10 atoms, 8×8×8 k-mesh, spin-polarised): 35 s on 16 vCPUs (AMD EPYC)."]}}